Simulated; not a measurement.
{"formula": "Cs3Y2Br9", "space_group": "R-3c", "property": "phonon spectrum", "method": {"name": "harmonic phonons by finite displacements in r²SCAN+rVV10", "program": "The DFT code for the forces and phonopy 4.13 for the interpolation, with our own scripts for the force constants and sums", "known_error": "In our tests of r²SCAN on insulators without moments, the highest optical frequency at Γ, without any longitudinal shift, was typically 1.3% from the measured one (91 crystals) and the entropy at 298 K 1.2% (62), with nine in ten within about 6 and 4%, but one soft polar mode was 30% too low."}, "notes": ["The force constants are from frozen waves at 4 distinct wavevectors, on a superlattice that is at least 20 Å across.", "The LO–TO splitting is from Born charges and ε∞ found by perturbation theory with r²SCAN.", "The optical frequencies at Γ are without the shift of the longitudinal modes.", "The sums over the modes are given whether or not the crystal survives to each temperature, and leave out anharmonicity and thermal expansion.", "An instability between the calculated wavevectors could be missed, as could a weak one to a uniform strain.", "The Debye temperature is that of a Debye spectrum with the same mean frequency, and can lie far from the usual one, which rests on the sound waves.", "The dispersion's lines are in the reciprocal axes of the conventional cell, and run from Γ up to the wave that doubles the primitive cell. A point with * is interpolated, which is least sure for the lowest branches, and can make a real mode imaginary. At ζ = 0 the longitudinal modes have their shift for that direction.", "Wavevectors q are in the reciprocal axes of the conventional cell.", "The remaining notes are on the crystal's structure and ground state.", "The gap of a halide in r²SCAN+rVV10 is typically 25 to 35% too narrow, by our tests."], "structure": {"cell": {"a": 13.521, "c": 19.125}, "sites": [["Cs", "18e", 0.3379, 0, 0.25], ["Y", "12c", 0, 0, 0.149], ["Br", "18e", 0.8408, 0, 0.25], ["Br", "36f", 0.0064, 0.1805, 0.4157]], "relaxed_in": "r²SCAN+rVV10", "starting_structure": "a measured one from the Crystallography Open Database"}, "values": {"has_imaginary_modes": false, "highest_frequency_cm-1": 245, "optical_frequencies_at_gamma_cm-1": [23, 33, 34, 34, 38, 39, 39, 39, 40, 40, 42, 42, 44, 44, 45, 47, 47, 48, 48, 49, 49, 50, 50, 52, 52, 52, 52, 55, 56, 56, 57, 57, 58, 58, 59, 59, 62, 63, 68, 71, 71, 72, 72, 76, 76, 76, 77, 77, 79, 79, 83, 95, 95, 95, 95, 102, 105, 115, 115, 116, 116, 134, 134, 138, 138, 152, 156, 162, 167, 186, 192, 208, 208, 216, 216, 217, 221, 221, 224, 227, 227], "highest_longitudinal_frequency_at_gamma_cm-1": 245, "frequencies_at_zone_boundary_cm-1": {"q = (0, 1/2, 1)": [21, 26, 27, 28, 29, 31, 32, 33, 38, 38, 39, 40, 40, 41, 41, 43, 43, 43, 44, 45, 45, 47, 47, 49, 50, 50, 51, 52, 52, 53, 54, 56, 56, 56, 58, 58, 59, 62, 62, 64, 66, 68, 68, 71, 73, 74, 75, 75, 76, 77, 77, 81, 82, 85, 94, 95, 96, 97, 100, 104, 114, 115, 115, 116, 133, 134, 138, 142, 154, 159, 163, 164, 191, 198, 206, 208, 209, 214, 220, 221, 222, 225, 229, 244], "q = (1/2, 0, 1/2)": [22, 22, 23, 23, 33, 33, 34, 34, 37, 37, 40, 40, 41, 41, 43, 43, 43, 43, 44, 44, 45, 45, 46, 46, 50, 50, 52, 52, 52, 52, 56, 56, 58, 58, 60, 60, 61, 61, 65, 65, 66, 66, 67, 67, 72, 72, 75, 75, 78, 78, 80, 80, 82, 82, 95, 95, 96, 96, 103, 103, 115, 115, 116, 116, 136, 136, 138, 138, 156, 156, 164, 164, 192, 192, 208, 208, 214, 214, 220, 220, 222, 222, 238, 238], "q = (0, 0, 3/2)": [29, 29, 29, 29, 30, 30, 37, 37, 37, 37, 37, 37, 40, 40, 40, 40, 42, 42, 45, 45, 45, 45, 46, 46, 48, 48, 52, 52, 52, 52, 56, 56, 56, 56, 56, 56, 65, 65, 66, 66, 68, 68, 68, 68, 72, 72, 72, 72, 79, 79, 79, 79, 82, 82, 96, 96, 96, 96, 100, 100, 115, 115, 115, 115, 137, 137, 137, 137, 157, 157, 163, 163, 196, 196, 208, 208, 208, 208, 222, 222, 231, 231, 231, 231]}, "dispersion_cm-1": {"(ζ, 0, 0)": {"ζ = 0": [0, 0, 0, 23, 33, 34, 34, 38, 39, 39, 39, 40, 40, 42, 42, 44, 44, 45, 47, 47, 48, 48, 49, 49, 50, 50, 52, 52, 52, 55, 55, 55, 57, 57, 58, 58, 59, 59, 62, 63, 66, 68, 71, 71, 72, 72, 76, 76, 76, 77, 78, 79, 79, 83, 95, 95, 95, 96, 102, 105, 115, 115, 116, 116, 134, 134, 138, 139, 152, 156, 162, 167, 186, 192, 208, 208, 216, 216, 217, 221, 224, 227, 227, 245], "ζ = 3/4*": [20, 23, 25, 30, 32, 34, 35, 35, 36, 36, 37, 40, 41, 41, 41, 42, 42, 43, 45, 45, 46, 46, 48, 48, 49, 49, 50, 52, 52, 52, 55, 55, 56, 57, 58, 59, 61, 62, 63, 64, 66, 69, 70, 71, 71, 73, 75, 75, 76, 77, 78, 81, 81, 85, 95, 95, 95, 96, 99, 104, 115, 115, 115, 115, 134, 136, 137, 139, 154, 159, 163, 164, 190, 200, 206, 208, 212, 212, 218, 222, 223, 227, 229, 240], "ζ = 3/2": [21, 26, 27, 28, 29, 31, 32, 33, 38, 38, 39, 40, 40, 41, 41, 43, 43, 43, 44, 45, 45, 47, 47, 49, 50, 50, 51, 52, 52, 53, 54, 56, 56, 56, 58, 58, 59, 62, 62, 64, 66, 68, 68, 71, 73, 74, 75, 75, 76, 77, 77, 81, 82, 85, 94, 95, 96, 97, 100, 104, 114, 115, 115, 116, 133, 134, 138, 142, 154, 159, 163, 164, 191, 198, 206, 208, 209, 214, 220, 221, 222, 225, 229, 244]}, "(ζ, ζ, 0)": {"ζ = 0": [0, 0, 0, 23, 33, 34, 34, 38, 39, 39, 39, 40, 40, 42, 42, 44, 44, 45, 47, 47, 48, 48, 49, 49, 50, 50, 52, 52, 52, 55, 55, 55, 57, 57, 58, 58, 59, 59, 62, 63, 66, 68, 71, 71, 72, 72, 76, 76, 76, 77, 78, 79, 79, 83, 95, 95, 95, 96, 102, 105, 115, 115, 116, 116, 134, 134, 138, 139, 152, 156, 162, 167, 186, 192, 208, 208, 216, 216, 217, 221, 224, 227, 227, 245], "ζ = 1/3*": [17, 22, 27, 29, 30, 32, 34, 34, 37, 38, 38, 39, 40, 41, 42, 43, 43, 43, 44, 44, 46, 46, 47, 49, 49, 50, 51, 52, 54, 54, 55, 56, 56, 56, 58, 59, 60, 63, 63, 64, 64, 68, 69, 72, 72, 72, 74, 76, 76, 77, 78, 80, 81, 85, 94, 95, 96, 97, 101, 104, 114, 115, 115, 116, 133, 135, 138, 140, 153, 158, 163, 164, 190, 197, 207, 209, 210, 214, 216, 221, 222, 228, 229, 244], "ζ = 1/2": [21, 26, 27, 28, 29, 31, 32, 33, 38, 38, 39, 40, 40, 41, 41, 43, 43, 43, 44, 45, 45, 47, 47, 49, 50, 50, 51, 52, 52, 53, 54, 56, 56, 56, 58, 58, 59, 62, 62, 64, 66, 68, 68, 71, 73, 74, 75, 75, 76, 77, 77, 81, 82, 85, 94, 95, 96, 97, 100, 104, 114, 115, 115, 116, 133, 134, 138, 142, 154, 159, 163, 164, 191, 198, 206, 208, 209, 214, 220, 221, 222, 225, 229, 244]}, "(0, 0, ζ)": {"ζ = 0": [0, 0, 0, 23, 33, 34, 34, 38, 39, 39, 39, 40, 40, 42, 42, 44, 44, 45, 47, 48, 48, 49, 49, 49, 50, 50, 52, 52, 52, 55, 55, 55, 55, 57, 58, 58, 58, 59, 59, 62, 63, 71, 71, 72, 72, 75, 76, 76, 76, 77, 77, 79, 79, 83, 95, 95, 95, 95, 102, 105, 115, 115, 116, 116, 134, 134, 138, 138, 156, 158, 162, 167, 192, 208, 208, 216, 216, 216, 217, 221, 221, 224, 227, 227], "ζ = 3/4*": [16, 16, 24, 30, 30, 35, 35, 35, 36, 36, 39, 39, 40, 40, 42, 42, 43, 43, 45, 47, 47, 47, 49, 49, 50, 50, 50, 52, 52, 53, 54, 54, 56, 56, 56, 56, 61, 63, 63, 66, 66, 69, 69, 70, 72, 72, 76, 76, 76, 76, 78, 81, 81, 84, 95, 95, 96, 96, 99, 105, 115, 115, 115, 115, 135, 135, 138, 138, 154, 160, 163, 165, 190, 206, 206, 207, 214, 214, 221, 221, 221, 224, 233, 233], "ζ = 3/2": [29, 29, 29, 29, 30, 30, 37, 37, 37, 37, 37, 37, 40, 40, 40, 40, 42, 42, 45, 45, 45, 45, 46, 46, 48, 48, 52, 52, 52, 52, 56, 56, 56, 56, 56, 56, 65, 65, 66, 66, 68, 68, 68, 68, 72, 72, 72, 72, 79, 79, 79, 79, 82, 82, 96, 96, 96, 96, 100, 100, 115, 115, 115, 115, 137, 137, 137, 137, 157, 157, 163, 163, 196, 196, 208, 208, 208, 208, 222, 222, 231, 231, 231, 231]}}, "density_of_states": {"bin_width_cm-1": 20, "percent_of_modes": [1, 13, 29, 18, 8, 7, 4, 3, 2, 2, 6, 5, 1]}, "mean_frequency_cm-1": 91, "mean_frequency_by_element_cm-1": {"Cs": 45, "Y": 155, "Br": 92}, "debye_temperature_of_the_mean_frequency_K": 175, "widest_gap_cm-1": 19, "branch_groups": [{"branches": 54, "range_cm-1": [0, 85], "kinetic_energy_percent": {"Br": 60, "Cs": 33}}, {"branches": 6, "range_cm-1": [94, 105], "kinetic_energy_percent": {"Br": 82, "Y": 17}}, {"branches": 4, "range_cm-1": [114, 116], "kinetic_energy_percent": {"Br": 98}}, {"branches": 4, "range_cm-1": [133, 142], "kinetic_energy_percent": {"Br": 96}}, {"branches": 4, "range_cm-1": [152, 167], "kinetic_energy_percent": {"Br": 88, "Y": 12}}, {"branches": 12, "range_cm-1": [186, 245], "kinetic_energy_percent": {"Y": 56, "Br": 44}}], "zero_point_energy_meV_per_atom": 17.0, "vibrational_free_energy_meV_per_atom": {"50 K": 14, "100 K": 4, "200 K": -31, "298 K": -78, "600 K": -267, "1000 K": -577}, "vibrational_entropy_J_per_K_mol_atoms": {"50 K": 12.7, "100 K": 25.5, "200 K": 41.2, "298 K": 50.8, "600 K": 68.0, "1000 K": 80.7}, "isochoric_heat_capacity_J_per_K_mol_atoms": {"50 K": 15.5, "100 K": 21.0, "200 K": 23.7, "298 K": 24.4, "600 K": 24.8, "1000 K": 24.9}, "isochoric_specific_heat_at_298_K_J_per_g_K": 0.263, "mean_on_site_force_constant_N_per_m": {"Cs": 17, "Y": 155, "Br": 54}, "rms_displacement_along_one_axis_at_298_K_Å": {"Cs": 0.185, "Y": 0.137, "Br": 0.173}, "rms_displacement_along_one_axis_at_0_K_Å": {"Cs": 0.055, "Y": 0.044, "Br": 0.057}, "rms_displacement_by_axis_at_298_K_Å": {"Cs": {"c": 0.19, "perpendicular to c": 0.183}, "Y": {"c": 0.146, "perpendicular to c": 0.132}, "Br": {"c": 0.177, "perpendicular to c": 0.171}}}, "ground_state": {"method": "r²SCAN+rVV10", "program": "dft", "energy_above_hull_meV_per_atom": 0, "magnetic_order": "none"}, "notes_on_the_results": {"notes": ["The zone's boundary is listed only where a wave doubles the cell. The softest mode there has 71% of its kinetic energy on Br and 19% on Y, and moves the atoms mostly along c. Br moves furthest."]}, "run_times": {"this_property": ["r²SCAN+rVV10 single point (28 atoms, 16 k-points): 27 s on 4 vCPUs (AMD EPYC).", "r²SCAN+rVV10 single point, 68 runs: from 12 s (28 atoms, 16 k-points) to 48 s (56 atoms, 8 k-points) on 16 vCPUs (AMD EPYC), summing to 33 min.", "r²SCAN DFPT permittivity and Born charges with their ground state (28 atoms, 3×3×3 k-mesh, further k-points of its own for the field's response): 33 s on 16 vCPUs (AMD EPYC).", "phonopy, phonon spectrum and thermal properties from given force constants (28 atoms): 4 s on 4 vCPUs (AMD EPYC).", "phonopy, phonon density of states from given force constants (28 atoms): 3 s on 4 vCPUs (AMD EPYC).", "phonopy, phonon dispersion from given force constants (28 atoms): 3 s on 4 vCPUs (AMD EPYC).", "Together these used 9.0 vCPU-hours."]}}